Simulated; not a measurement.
{"material": "Hf₂Ni on 3C-SiC(110)", "family": "contacts to silicon carbide", "design": {"semiconductor": "3C-SiC", "face": "(110)", "contact": "Hf2Ni"}, "name": "Hf₂Ni on 3C-SiC(110)", "semiconductor": "3C-SiC", "semiconductor_face": "(110)", "contact": "Hf2Ni", "contact_structure": "relaxed from COD 1524523", "contact_space_group": "I4/mcm", "spin": "none, so any magnetic order is left out", "terminating_element": null, "segregated_element": null, "method": "Periodic cells of alternating semiconductor and contact, each with two interfaces and its own orientation of the contact, which takes the strain. The learned potential PET-MAD chose each cell's endings and arrangement. Our DFT code then relaxed all but the semiconductor's middle in r²SCAN (PAW, 480 eV). A barrier joins r²SCAN's Fermi level to the bulk's HSE06 band edges through the electrostatic potential in that middle, with spin–orbit coupling in the valence edge. It and the interface energy are means of the cell's two interfaces. The interface energy is against the bulk semiconductor and the strained contact, whose strain energy is the learned potential's, at the chemical potentials given, which are in the middle of any range that is left free, and against the pure element for any added atoms. That with no reservoir has each cell at the potentials that favour it least, of those that the two crystals allow. A relaxation has settled once its forces are under 0.12 eV/Å and the next step promises under 0.03 eV, or once they are under 0.35 eV/Å and two steps have gained under 0.03 eV.", "check_against_measurements": {"summary": "This method failed its comparison with measurements on such contacts. Against 8 published barriers of cleanly laid or reacted contacts on bare 6H-SiC, it was 0.39 eV off (root mean square), and 0.18 eV too high on average. Seven more, on oxygen-covered 3C-SiC, were 0.71 eV too low. Over all 15, the difference between two contacts was 0.51 eV off, which is worse than the 0.41 eV of predicting none, and had the right sign in only 12 of 23 pairs that differ by 0.2 eV or more. Most compounds, and interface energies, are unchecked. The calculated gaps are 0.11 to 0.14 eV under the measured ones in Hara's thesis (Kyoto University). So these values are this method's, and aren't known to be a real contact's.", "properties": {}}, "notes": ["every interface is clean and at 0 K; the search lets the outer 3 to 4 Å of each crystal mix, which for a reactive metal can take up most or all of the contact, as that may be only 11 Å thick", "the search is short and can miss the lowest arrangement, and the barriers have no image lowering or band bending", "the k-mesh is shifted to leave out the zone's centre, so states at a band's very edge aren't sampled; a negative barrier means that the Fermi level lies in the band, and its size is rough", "VASP supplied the band edges' small steps from the k-mesh to the true extrema, and the spin–orbit shift"], "electron_barrier_eV": 0.47, "hole_barrier_eV": 1.75, "hse06_band_gap_eV": 2.22, "interface_energy_J_per_m2": 1.29, "interface_energy_with_no_reservoir_J_per_m2": 1.5, "values_are": "means over the cells", "cells_without_a_result": 0, "barrier_standard_error_eV": 0.16, "barrier_standard_error_is": "from the 0.27 eV by which such a contact's cells usually scatter", "chemical_potentials_against_the_elements_eV": {"Si": -0.36, "C": -0.36, "Hf": -0.24, "Ni": -0.48}, "cells": [{"contact_face": "(101)", "contact_strains_percent": [5.6, -3.4], "area_angstrom2": 26.8, "formula": "C27Hf16Ni8Si29", "electron_barrier_eV": 0.41, "hole_barrier_eV": 1.81, "interface_energy_J_per_m2": 1.23, "rough_electron_barriers_at_the_semiconductors_upper_and_lower_faces_from_the_field_in_its_middle_eV": [0.33, 0.49], "k_mesh": [6, 6, 1], "largest_force_eV_per_angstrom": 0.086, "relaxation_settled": true, "thickest_mixed_layer_angstrom": 0.0, "contact_atoms": 24, "contact_atoms_over_3.6_angstrom_from_the_semiconductors": 16, "structure_from_the_learned_potential": {"lattice_angstrom": [[3.079, 4.354, 0.0], [-3.079, 4.354, 0.0], [0.417, -0.905, 38.187]], "species": ["Hf", "Ni", "Hf", "Ni", "Hf", "Hf", "Si", "C", "C", "Si", "Si", "Si", "C", "C", "Si", "Si", "C", "Si", "C", "Si", "C", "Si", "C", "Si", "C", "Si", "C", "Si", "C", "Si", "C", "Si", "C", "Si", "C", "Si", "C", "Si", "C", "Si", "C", "Si", "C", "Si", "C", "Si", "C", "Si", "Si", "C", "C", "C", "C", "Si", "Si", "Si", "C", "Si", "C", "Si", "C", "Si", "Hf", "Ni", "Hf", "Hf", "Ni", "Hf", "Hf", "Ni", "Hf", "Hf", "Ni", "Hf", "Hf", "Ni", "Hf", "Hf", "Ni", "Hf"], "cartesian_positions_angstrom": [[2.19, 5.092, -13.31], [1.21, 2.323, -12.868], [-0.959, 4.102, -12.597], [1.262, 4.1, -11.185], [0.156, 6.769, -10.766], [0.114, 1.419, -10.493], [-0.638, 4.203, -9.978], [0.02, 7.68, -8.556], [-0.05, 3.247, -8.43], [1.586, 2.254, -8.422], [1.5, 6.516, -8.406], [0.011, 0.007, -6.991], [-1.527, 5.453, -6.928], [1.526, 5.408, -6.91], [-0.009, 4.344, -6.907], [-1.534, 6.536, -5.381], [0.005, 7.629, -5.418], [-1.544, 2.173, -5.381], [-0.004, 3.257, -5.384], [-3.079, 4.354, -3.848], [-1.539, 5.442, -3.848], [0.0, 4.354, -3.848], [1.539, 5.442, -3.848], [-1.539, 6.531, -2.309], [0.0, 7.619, -2.309], [-1.539, 2.177, -2.309], [0.0, 3.265, -2.309], [-3.079, 4.354, -0.77], [-1.539, 5.442, -0.77], [0.0, 4.354, -0.77], [1.539, 5.442, -0.77], [-1.539, 6.531, 0.77], [0.0, 7.619, 0.77], [-1.539, 2.177, 0.77], [0.0, 3.265, 0.77], [-3.079, 4.354, 2.309], [-1.539, 5.442, 2.309], [0.0, 4.354, 2.309], [1.539, 5.442, 2.309], [-1.539, 6.531, 3.848], [0.0, 7.619, 3.848], [-1.539, 2.177, 3.848], [0.0, 3.265, 3.848], [-3.078, 4.352, 5.389], [-1.54, 5.438, 5.383], [0.0, 4.352, 5.391], [1.54, 5.441, 5.394], [1.536, 2.174, 6.912], [-1.536, 2.174, 6.934], [0.002, 3.265, 6.94], [-0.003, 7.612, 6.938], [-1.54, 5.427, 8.437], [1.539, 5.439, 8.484], [3.066, 4.339, 8.475], [0.001, 4.359, 8.486], [1.466, 2.155, 9.963], [-0.016, 3.278, 10.012], [-1.518, 2.165, 10.028], [0.017, 7.604, 10.074], [-2.771, 4.702, 11.359], [1.595, 5.476, 11.581], [0.412, 3.935, 11.798], [-0.365, 6.52, 12.498], [-1.502, 4.247, 13.174], [-0.45, 1.637, 13.587], [0.547, 4.176, 14.864], [-1.447, 5.942, 15.118], [0.523, 7.638, 15.414], [-0.483, 1.545, 16.802], [1.553, 3.299, 17.172], [-0.509, 5.041, 17.56], [0.52, 7.623, 18.832], [1.58, 5.013, 19.193], [0.525, 2.406, 19.563], [-0.511, 4.985, 20.836], [-1.55, 2.372, 21.213], [2.564, 4.118, 21.59], [0.532, 2.328, 22.875], [-1.485, 4.074, 23.232], [0.5, 5.877, 23.588]]}, "structure_relaxed_in_r2scan": {"lattice_angstrom": [[3.079, 4.354, 0.0], [-3.079, 4.354, 0.0], [0.385, -0.783, 38.147]], "species": ["Hf", "Ni", "Hf", "Ni", "Hf", "Hf", "Si", "C", "C", "Si", "Si", "Si", "C", "C", "Si", "Si", "C", "Si", "C", "Si", "C", "Si", "C", "Si", "C", "Si", "C", "Si", "C", "Si", "C", "Si", "C", "Si", "C", "Si", "C", "Si", "C", "Si", "C", "Si", "C", "Si", "C", "Si", "C", "Si", "Si", "C", "C", "C", "C", "Si", "Si", "Si", "C", "Si", "C", "Si", "C", "Si", "Hf", "Ni", "Hf", "Hf", "Ni", "Hf", "Hf", "Ni", "Hf", "Hf", "Ni", "Hf", "Hf", "Ni", "Hf", "Hf", "Ni", "Hf"], "cartesian_positions_angstrom": [[2.234, 4.892, -13.306], [1.25, 2.077, -12.854], [-0.952, 3.854, -12.589], [1.288, 3.889, -11.205], [0.156, 6.591, -10.802], [0.107, 1.229, -10.44], [-0.61, 4.052, -10.023], [0.022, 7.714, -8.562], [-0.053, 3.232, -8.419], [1.588, 2.279, -8.445], [1.483, 6.511, -8.408], [0.007, 0.024, -6.988], [-1.528, 5.472, -6.937], [1.515, 5.416, -6.898], [-0.017, 4.352, -6.904], [-1.534, 6.543, -5.386], [0.004, 7.636, -5.413], [-1.549, 2.178, -5.38], [-0.008, 3.258, -5.381], [-3.079, 4.354, -3.848], [-1.539, 5.442, -3.848], [0.0, 4.354, -3.848], [1.539, 5.442, -3.848], [-1.539, 6.531, -2.309], [0.0, 7.619, -2.309], [-1.539, 2.177, -2.309], [0.0, 3.265, -2.309], [-3.079, 4.354, -0.77], [-1.539, 5.442, -0.77], [0.0, 4.354, -0.77], [1.539, 5.442, -0.77], [-1.539, 6.531, 0.77], [0.0, 7.619, 0.77], [-1.539, 2.177, 0.77], [0.0, 3.265, 0.77], [-3.079, 4.354, 2.309], [-1.539, 5.442, 2.309], [0.0, 4.354, 2.309], [1.539, 5.442, 2.309], [-1.539, 6.531, 3.848], [0.0, 7.619, 3.848], [-1.539, 2.177, 3.848], [0.0, 3.265, 3.848], [-3.076, 4.355, 5.39], [-1.538, 5.442, 5.38], [0.001, 4.354, 5.391], [1.542, 5.444, 5.395], [1.538, 2.179, 6.909], [-1.53, 2.177, 6.939], [0.005, 3.271, 6.937], [0.003, 7.615, 6.94], [-1.534, 5.439, 8.427], [1.548, 5.444, 8.487], [3.076, 4.345, 8.479], [0.003, 4.369, 8.484], [1.46, 2.166, 9.959], [-0.012, 3.297, 10.012], [-1.503, 2.169, 10.038], [0.031, 7.609, 10.091], [-2.73, 4.728, 11.362], [1.615, 5.473, 11.59], [0.418, 3.941, 11.806], [-0.348, 6.559, 12.492], [-1.463, 4.28, 13.177], [-0.427, 1.661, 13.581], [0.557, 4.234, 14.852], [-1.437, 5.983, 15.151], [0.531, 7.664, 15.415], [-0.5, 1.559, 16.809], [1.53, 3.286, 17.169], [-0.536, 4.978, 17.561], [0.48, 7.585, 18.817], [1.571, 4.974, 19.187], [0.483, 2.361, 19.558], [-0.544, 4.954, 20.821], [-1.589, 2.319, 21.204], [2.538, 4.038, 21.569], [0.514, 2.25, 22.869], [-1.482, 3.999, 23.217], [0.472, 5.784, 23.559]]}}, {"contact_face": "(101)", "contact_strains_percent": [5.8, -3.6], "area_angstrom2": 53.6, "formula": "C48Hf32Ni18Si51", "electron_barrier_eV": 0.54, "hole_barrier_eV": 1.68, "interface_energy_J_per_m2": 1.3, "rough_electron_barriers_at_the_semiconductors_upper_and_lower_faces_from_the_field_in_its_middle_eV": [0.35, 0.74], "k_mesh": [6, 4, 1], "largest_force_eV_per_angstrom": 0.062, "relaxation_settled": true, "thickest_mixed_layer_angstrom": 0.0, "contact_atoms": 50, "contact_atoms_over_3.6_angstrom_from_the_semiconductors": 34, "structure_from_the_learned_potential": {"lattice_angstrom": [[3.079, 4.354, 0.0], [-9.236, 4.354, 0.0], [0.861, 1.279, 35.907]], "species": ["Hf", "Hf", "Ni", "Ni", "Hf", "Hf", "Ni", "Hf", "Hf", "Ni", "Hf", "Hf", "Si", "Si", "Si", "Si", "Si", "C", "C", "C", "Si", "Si", "C", "C", "Si", "Si", "C", "C", "Si", "C", "Si", "Si", "C", "Si", "C", "Si", "C", "Si", "C", "Si", "C", "Si", "C", "Si", "C", "Si", "C", "Si", "C", "Si", "C", "Si", "C", "Si", "C", "Si", "C", "Si", "C", "Si", "C", "Si", "C", "Si", "C", "Si", "C", "Si", "C", "Si", "C", "Si", "C", "Si", "C", "Si", "C", "Si", "C", "Si", "C", "Si", "C", "Si", "C", "Si", "C", "Si", "C", "Si", "C", "Si", "C", "Si", "C", "C", "Si", "C", "C", "Si", "C", "Si", "Si", "Si", "Si", "C", "Si", "Si", "C", "C", "C", "Ni", "Ni", "Hf", "Hf", "Ni", "Hf", "Ni", "Hf", "Hf", "Hf", "Ni", "Ni", "Hf", "Hf", "Hf", "Hf", "Ni", "Ni", "Hf", "Hf", "Hf", "Hf", "Ni", "Ni", "Hf", "Hf", "Hf", "Hf", "Ni", "Ni", "Hf", "Hf", "Hf", "Hf", "Ni", "Ni", "Hf", "Hf"], "cartesian_positions_angstrom": [[-8.332, 5.119, -13.755], [-3.654, 2.776, -13.364], [2.035, 3.271, -13.41], [-2.618, 5.408, -13.072], [-5.185, 5.602, -13.075], [-0.539, 3.697, -12.873], [-5.423, 7.926, -11.703], [-1.467, 1.19, -11.528], [-7.552, 6.453, -11.148], [-1.127, 5.818, -10.936], [-6.133, 3.176, -10.796], [-2.972, 3.925, -10.538], [-5.025, 5.676, -10.506], [-0.172, 3.882, -10.195], [-8.992, 4.538, -9.752], [-4.586, 2.199, -8.574], [-1.53, 2.144, -8.516], [-6.163, 3.263, -8.522], [-3.043, 3.264, -8.451], [-0.008, 3.249, -8.414], [1.497, 2.156, -8.386], [-4.617, 6.586, -8.389], [-6.174, 7.635, -8.365], [-1.541, 5.451, -6.984], [-6.149, 4.323, -6.984], [-3.062, 4.346, -6.962], [-1.55, 1.09, -6.929], [-4.617, 5.415, -6.936], [-0.009, 4.372, -6.936], [-7.688, 5.417, -6.889], [-0.02, 0.014, -6.857], [-4.613, 6.521, -5.389], [-6.156, 3.262, -5.405], [-1.536, 6.533, -5.414], [-3.08, 3.278, -5.392], [-7.696, 6.533, -5.37], [-6.156, 7.609, -5.36], [-1.547, 2.19, -5.392], [-0.001, 3.271, -5.393], [-6.157, 4.354, -3.848], [-4.618, 5.442, -3.848], [-3.079, 4.354, -3.848], [-1.539, 5.442, -3.848], [-9.236, 4.354, -3.848], [-7.696, 5.442, -3.848], [0.0, 4.354, -3.848], [-1.539, 1.088, -3.848], [-4.618, 6.531, -2.309], [-6.157, 3.265, -2.309], [-4.618, 2.177, -2.309], [-3.079, 3.265, -2.309], [-7.696, 6.531, -2.309], [-6.157, 7.619, -2.309], [-1.539, 2.177, -2.309], [0.0, 3.265, -2.309], [-6.157, 4.354, -0.77], [-4.618, 5.442, -0.77], [-3.079, 4.354, -0.77], [-1.539, 5.442, -0.77], [-6.157, 8.708, -0.77], [-7.696, 5.442, -0.77], [0.0, 4.354, -0.77], [-1.539, 1.088, -0.77], [-4.618, 6.531, 0.77], [-6.157, 3.265, 0.77], [-4.618, 2.177, 0.77], [-3.079, 3.265, 0.77], [-7.696, 6.531, 0.77], [-6.157, 7.619, 0.77], [-1.539, 2.177, 0.77], [0.0, 3.265, 0.77], [-6.157, 4.354, 2.309], [-4.618, 5.442, 2.309], [-3.079, 4.354, 2.309], [-1.539, 5.442, 2.309], [-9.236, 4.354, 2.309], [-7.696, 5.442, 2.309], [0.0, 4.354, 2.309], [-1.539, 1.088, 2.309], [-4.618, 6.531, 3.848], [-6.157, 3.265, 3.848], [-4.618, 2.177, 3.848], [-3.079, 3.265, 3.848], [-7.696, 6.531, 3.848], [-6.157, 7.619, 3.848], [-1.539, 2.177, 3.848], [0.0, 3.265, 3.848], [-6.162, 4.347, 5.376], [-4.619, 5.432, 5.414], [-3.072, 4.362, 5.374], [-1.537, 5.458, 5.415], [-9.235, 4.346, 5.372], [-7.703, 5.434, 5.396], [-0.002, 4.365, 5.381], [-1.533, 1.084, 5.385], [-6.158, 7.564, 6.892], [-1.529, 2.183, 6.912], [-6.172, 3.246, 6.917], [-3.057, 3.275, 6.907], [1.514, 2.173, 6.936], [-0.006, 3.272, 6.924], [-4.606, 2.196, 6.976], [-4.614, 6.485, 6.992], [-6.228, 4.433, 8.342], [-6.176, 8.628, 8.39], [-1.498, 1.081, 8.425], [-3.015, 4.369, 8.451], [0.027, 4.381, 8.458], [-7.745, 5.535, 8.505], [-1.495, 5.521, 8.564], [-4.62, 5.391, 8.603], [-2.767, 2.228, 9.687], [-7.679, 4.156, 9.999], [-0.2, 1.905, 10.164], [-4.78, 3.583, 10.431], [-3.814, 6.199, 10.47], [-6.319, 6.585, 10.598], [1.005, 4.217, 10.546], [-1.603, 4.649, 10.831], [-2.564, 2.076, 12.32], [-7.204, 4.091, 12.419], [-0.454, 0.301, 12.4], [-2.096, 6.716, 12.618], [0.567, 2.928, 12.863], [-4.129, 5.034, 12.942], [-6.117, 6.763, 14.302], [-1.486, 4.568, 14.277], [-8.126, 5.043, 14.618], [-3.53, 2.828, 14.636], [-1.446, 1.004, 14.911], [-6.09, 3.182, 15.034], [0.584, 2.894, 16.241], [-4.027, 5.054, 16.306], [-1.986, 3.238, 16.601], [-6.593, 5.43, 16.611], [-0.938, 5.834, 16.966], [-5.548, 8.039, 16.946], [-1.381, 1.075, 18.278], [-5.997, 3.233, 18.306], [-0.356, 3.689, 18.623], [-4.963, 5.814, 18.668], [-2.92, 4.012, 19.004], [-7.54, 6.226, 18.938], [-0.872, 5.892, 20.363], [-5.448, 8.07, 20.218], [-3.421, 6.21, 20.624], [1.189, 4.134, 20.582], [-5.436, 4.441, 21.027], [-0.888, 2.404, 20.957]]}, "structure_relaxed_in_r2scan": {"lattice_angstrom": [[3.079, 4.354, 0.0], [-9.236, 4.354, 0.0], [0.889, 1.403, 35.89]], "species": ["Hf", "Hf", "Ni", "Ni", "Hf", "Hf", "Ni", "Hf", "Hf", "Ni", "Hf", "Hf", "Si", "Si", "Si", "Si", "Si", "C", "C", "C", "Si", "Si", "C", "C", "Si", "Si", "C", "C", "Si", "C", "Si", "Si", "C", "Si", "C", "Si", "C", "Si", "C", "Si", "C", "Si", "C", "Si", "C", "Si", "C", "Si", "C", "Si", "C", "Si", "C", "Si", "C", "Si", "C", "Si", "C", "Si", "C", "Si", "C", "Si", "C", "Si", "C", "Si", "C", "Si", "C", "Si", "C", "Si", "C", "Si", "C", "Si", "C", "Si", "C", "Si", "C", "Si", "C", "Si", "C", "Si", "C", "Si", "C", "Si", "C", "Si", "C", "C", "Si", "C", "C", "Si", "C", "Si", "Si", "Si", "Si", "C", "Si", "Si", "C", "C", "C", "Ni", "Ni", "Hf", "Hf", "Ni", "Hf", "Ni", "Hf", "Hf", "Hf", "Ni", "Ni", "Hf", "Hf", "Hf", "Hf", "Ni", "Ni", "Hf", "Hf", "Hf", "Hf", "Ni", "Ni", "Hf", "Hf", "Hf", "Hf", "Ni", "Ni", "Hf", "Hf", "Hf", "Hf", "Ni", "Ni", "Hf", "Hf"], "cartesian_positions_angstrom": [[-8.319, 5.028, -13.711], [-3.678, 2.649, -13.346], [2.032, 3.211, -13.443], [-2.633, 5.304, -13.168], [-5.129, 5.555, -12.975], [-0.567, 3.621, -12.854], [-5.499, 7.866, -11.668], [-1.499, 1.138, -11.59], [-7.634, 6.469, -11.153], [-1.191, 5.817, -10.901], [-6.16, 3.137, -10.795], [-3.007, 3.904, -10.59], [-5.135, 5.694, -10.418], [-0.21, 3.945, -10.172], [-9.134, 4.514, -9.754], [-4.589, 2.184, -8.597], [-1.524, 2.142, -8.495], [-6.142, 3.271, -8.518], [-3.042, 3.259, -8.478], [-0.004, 3.239, -8.426], [1.526, 2.168, -8.393], [-4.616, 6.615, -8.369], [-6.166, 7.669, -8.329], [-1.531, 5.449, -6.99], [-6.137, 4.334, -6.979], [-3.052, 4.346, -6.973], [-1.548, 1.086, -6.913], [-4.605, 5.426, -6.93], [-0.007, 4.367, -6.935], [-7.68, 5.428, -6.889], [-0.012, 0.03, -6.831], [-4.604, 6.524, -5.384], [-6.151, 3.266, -5.405], [-1.533, 6.534, -5.421], [-3.078, 3.281, -5.396], [-7.69, 6.537, -5.37], [-6.15, 7.61, -5.352], [-1.55, 2.193, -5.389], [0.001, 3.268, -5.393], [-6.157, 4.354, -3.848], [-4.618, 5.442, -3.848], [-3.079, 4.354, -3.848], [-1.539, 5.442, -3.848], [-9.236, 4.354, -3.848], [-7.696, 5.442, -3.848], [0.0, 4.354, -3.848], [-1.539, 1.088, -3.848], [-4.618, 6.531, -2.309], [-6.157, 3.265, -2.309], [-4.618, 2.177, -2.309], [-3.079, 3.265, -2.309], [-7.696, 6.531, -2.309], [-6.157, 7.619, -2.309], [-1.539, 2.177, -2.309], [0.0, 3.265, -2.309], [-6.157, 4.354, -0.77], [-4.618, 5.442, -0.77], [-3.079, 4.354, -0.77], [-1.539, 5.442, -0.77], [-6.157, 8.708, -0.77], [-7.696, 5.442, -0.77], [0.0, 4.354, -0.77], [-1.539, 1.088, -0.77], [-4.618, 6.531, 0.77], [-6.157, 3.265, 0.77], [-4.618, 2.177, 0.77], [-3.079, 3.265, 0.77], [-7.696, 6.531, 0.77], [-6.157, 7.619, 0.77], [-1.539, 2.177, 0.77], [0.0, 3.265, 0.77], [-6.157, 4.354, 2.309], [-4.618, 5.442, 2.309], [-3.079, 4.354, 2.309], [-1.539, 5.442, 2.309], [-9.236, 4.354, 2.309], [-7.696, 5.442, 2.309], [0.0, 4.354, 2.309], [-1.539, 1.088, 2.309], [-4.618, 6.531, 3.848], [-6.157, 3.265, 3.848], [-4.618, 2.177, 3.848], [-3.079, 3.265, 3.848], [-7.696, 6.531, 3.848], [-6.157, 7.619, 3.848], [-1.539, 2.177, 3.848], [0.0, 3.265, 3.848], [-6.166, 4.347, 5.379], [-4.622, 5.432, 5.413], [-3.071, 4.363, 5.375], [-1.537, 5.461, 5.408], [-9.234, 4.348, 5.378], [-7.703, 5.44, 5.4], [-0.001, 4.368, 5.385], [-1.532, 1.085, 5.379], [-6.158, 7.572, 6.902], [-1.524, 2.185, 6.907], [-6.176, 3.247, 6.918], [-3.053, 3.276, 6.894], [1.516, 2.179, 6.949], [-0.004, 3.276, 6.927], [-4.605, 2.197, 6.974], [-4.619, 6.482, 6.995], [-6.242, 4.427, 8.353], [-6.185, 8.636, 8.411], [-1.504, 1.108, 8.428], [-3.003, 4.351, 8.45], [0.032, 4.38, 8.47], [-7.742, 5.538, 8.518], [-1.485, 5.529, 8.559], [-4.616, 5.366, 8.61], [-2.79, 2.195, 9.743], [-7.689, 4.2, 10.026], [-0.221, 1.88, 10.236], [-4.754, 3.61, 10.415], [-3.789, 6.226, 10.373], [-6.299, 6.62, 10.712], [0.99, 4.222, 10.568], [-1.651, 4.621, 10.848], [-2.594, 2.065, 12.347], [-7.168, 4.097, 12.419], [-0.446, 0.292, 12.42], [-2.133, 6.69, 12.63], [0.536, 2.964, 12.902], [-4.125, 5.039, 12.957], [-6.133, 6.751, 14.302], [-1.523, 4.558, 14.317], [-8.135, 5.02, 14.608], [-3.554, 2.831, 14.654], [-1.471, 0.983, 14.92], [-6.113, 3.166, 15.068], [0.573, 2.877, 16.242], [-4.03, 5.037, 16.314], [-1.996, 3.221, 16.627], [-6.606, 5.424, 16.615], [-0.926, 5.839, 16.961], [-5.56, 8.049, 16.946], [-1.401, 1.053, 18.296], [-5.999, 3.202, 18.314], [-0.352, 3.685, 18.615], [-4.969, 5.815, 18.666], [-2.911, 4.038, 19.01], [-7.549, 6.224, 18.933], [-0.851, 5.905, 20.332], [-5.42, 8.025, 20.218], [-3.4, 6.24, 20.651], [1.2, 4.127, 20.591], [-5.397, 4.5, 20.989], [-0.872, 2.411, 20.951]]}}, {"contact_face": "(301)", "contact_strains_percent": [2.8, -3.4], "area_angstrom2": 53.6, "formula": "C49Hf24Ni12Si51", "electron_barrier_eV": 0.46, "hole_barrier_eV": 1.76, "interface_energy_J_per_m2": 1.35, "k_mesh": [6, 4, 1], "largest_force_eV_per_angstrom": 0.063, "relaxation_settled": true, "thickest_mixed_layer_angstrom": 0.0, "contact_atoms": 36, "contact_atoms_over_3.6_angstrom_from_the_semiconductors": 19, "structure_from_the_learned_potential": {"lattice_angstrom": [[-6.157, 0.0, 0.0], [-3.079, -8.707, 0.0], [-3.269, -1.934, 31.579]], "species": ["Hf", "Hf", "Ni", "Hf", "Hf", "Ni", "Hf", "Hf", "Ni", "Hf", "Hf", "C", "C", "Si", "Si", "C", "C", "Si", "C", "Si", "Si", "C", "C", "Si", "C", "Si", "Si", "C", "Si", "C", "Si", "C", "Si", "C", "Si", "C", "Si", "C", "Si", "C", "Si", "C", "Si", "C", "Si", "C", "Si", "C", "Si", "C", "Si", "C", "Si", "C", "Si", "C", "Si", "C", "Si", "C", "Si", "C", "Si", "C", "Si", "C", "Si", "C", "Si", "C", "Si", "C", "Si", "C", "Si", "C", "Si", "C", "Si", "C", "Si", "C", "Si", "C", "Si", "C", "Si", "C", "Si", "C", "Si", "Si", "C", "Si", "C", "C", "C", "Si", "C", "Si", "C", "Si", "C", "Si", "C", "Si", "Si", "Si", "C", "Si", "Si", "Ni", "Hf", "Hf", "Ni", "Hf", "Hf", "Ni", "Hf", "Hf", "Ni", "Hf", "Hf", "Ni", "Hf", "Hf", "Ni", "Hf", "Hf", "Ni", "Hf", "Hf", "Ni", "Hf", "Hf", "Ni"], "cartesian_positions_angstrom": [[-5.51, -0.823, -12.376], [-4.392, -3.776, -12.325], [-6.602, -7.961, -11.879], [-1.212, -3.307, -11.493], [-2.641, -6.349, -11.128], [-3.402, -1.748, -10.822], [-5.815, -5.831, -10.539], [-1.518, -0.042, -10.263], [-2.986, -4.033, -9.918], [-7.733, -8.624, -9.405], [-5.017, -2.907, -8.997], [-3.046, -1.084, -8.638], [-6.312, -1.09, -8.575], [-1.663, -2.306, -8.521], [-7.61, -6.176, -8.454], [-3.042, -5.283, -8.412], [-5.978, -5.258, -8.405], [-4.473, -6.466, -8.381], [-7.682, -7.632, -7.077], [-3.049, -0.035, -7.009], [-0.04, -0.057, -6.98], [-4.604, -7.632, -6.923], [-1.545, -3.26, -6.872], [-3.102, -4.289, -6.859], [-4.635, -3.262, -6.848], [-6.138, -4.326, -6.819], [-7.706, -6.562, -5.418], [-6.146, -1.072, -5.397], [-4.617, -6.542, -5.375], [-3.078, -1.067, -5.419], [-4.614, -2.164, -5.397], [-6.172, -5.483, -5.362], [-1.535, -2.153, -5.376], [-3.077, -5.465, -5.385], [-6.157, -4.354, -3.848], [-7.696, -7.619, -3.848], [-3.079, -4.354, -3.848], [-4.618, -7.619, -3.848], [-3.079, 0.0, -3.848], [-4.618, -3.265, -3.848], [0.0, 0.0, -3.848], [-1.539, -3.265, -3.848], [-4.618, -2.177, -2.309], [-6.157, -5.442, -2.309], [-1.539, -2.177, -2.309], [-3.079, -5.442, -2.309], [-4.618, -6.531, -2.309], [-3.079, -1.088, -2.309], [-7.696, -6.531, -2.309], [-6.157, -1.088, -2.309], [-3.079, 0.0, -0.77], [-4.618, -3.265, -0.77], [0.0, 0.0, -0.77], [-1.539, -3.265, -0.77], [-3.079, -4.354, -0.77], [-4.618, -7.619, -0.77], [-6.157, -4.354, -0.77], [-7.696, -7.619, -0.77], [-4.618, -6.531, 0.77], [-3.079, -1.088, 0.77], [-7.696, -6.531, 0.77], [-6.157, -1.088, 0.77], [-1.539, -2.177, 0.77], [-3.079, -5.442, 0.77], [-4.618, -2.177, 0.77], [-6.157, -5.442, 0.77], [-3.079, -4.354, 2.309], [-4.618, -7.619, 2.309], [-6.157, -4.354, 2.309], [-7.696, -7.619, 2.309], [0.0, 0.0, 2.309], [-1.539, -3.265, 2.309], [-3.079, 0.0, 2.309], [-4.618, -3.265, 2.309], [-1.539, -2.177, 3.848], [-3.079, -5.442, 3.848], [-4.618, -2.177, 3.848], [-6.157, -5.442, 3.848], [-7.696, -6.531, 3.848], [-6.157, -1.088, 3.848], [-4.618, -6.531, 3.848], [-3.079, -1.088, 3.848], [0.002, -0.001, 5.397], [-1.542, -3.262, 5.404], [-3.075, 0.002, 5.376], [-4.623, -3.272, 5.368], [-6.161, -4.353, 5.384], [-7.692, -7.616, 5.405], [-3.079, -4.357, 5.398], [-4.615, -7.624, 5.379], [-4.615, -2.177, 6.881], [-4.629, -6.544, 6.906], [-3.083, -1.101, 6.898], [-7.692, -6.512, 6.946], [-6.14, -5.436, 6.936], [-3.083, -5.467, 6.95], [-6.16, -1.094, 6.958], [-1.538, -2.199, 6.983], [-4.532, -3.24, 8.397], [-3.191, -0.036, 8.421], [-4.69, -7.69, 8.437], [-6.1, -4.312, 8.464], [-7.738, -7.573, 8.5], [-3.092, -8.696, 8.485], [-1.497, -3.284, 8.495], [-3.044, -4.392, 8.52], [-3.925, -2.087, 9.777], [-4.703, -6.51, 9.868], [-6.207, -5.336, 10.041], [-7.685, -6.651, 10.217], [-5.813, -0.874, 10.695], [-3.197, -5.178, 10.75], [-1.405, -3.43, 10.754], [-2.45, -0.328, 11.234], [-3.517, -7.456, 11.658], [-5.728, -5.808, 12.197], [-4.56, -2.86, 12.275], [-0.58, -1.276, 12.684], [-7.71, -8.246, 13.112], [-2.612, -5.264, 13.277], [-6.709, -3.673, 13.57], [-2.612, -1.974, 14.203], [-4.659, -7.838, 14.201], [-6.721, -6.15, 14.671], [-4.702, -4.42, 15.159], [-5.696, -1.55, 15.202], [-6.746, -8.597, 15.698], [-2.612, -6.932, 16.19], [-1.603, -4.038, 16.207], [-3.65, -2.368, 16.73], [-1.634, -0.704, 17.191], [-5.705, -6.498, 17.157], [-3.624, -4.852, 17.687], [-5.69, -3.193, 18.2], [-4.714, -0.272, 18.23], [-3.751, -7.363, 18.663]]}, "structure_relaxed_in_r2scan": {"lattice_angstrom": [[-6.157, 0.0, 0.0], [-3.079, -8.707, 0.0], [-3.259, -1.923, 31.555]], "species": ["Hf", "Hf", "Ni", "Hf", "Hf", "Ni", "Hf", "Hf", "Ni", "Hf", "Hf", "C", "C", "Si", "Si", "C", "C", "Si", "C", "Si", "Si", "C", "C", "Si", "C", "Si", "Si", "C", "Si", "C", "Si", "C", "Si", "C", "Si", "C", "Si", "C", "Si", "C", "Si", "C", "Si", "C", "Si", "C", "Si", "C", "Si", "C", "Si", "C", "Si", "C", "Si", "C", "Si", "C", "Si", "C", "Si", "C", "Si", "C", "Si", "C", "Si", "C", "Si", "C", "Si", "C", "Si", "C", "Si", "C", "Si", "C", "Si", "C", "Si", "C", "Si", "C", "Si", "C", "Si", "C", "Si", "C", "Si", "Si", "C", "Si", "C", "C", "C", "Si", "C", "Si", "C", "Si", "C", "Si", "C", "Si", "Si", "Si", "C", "Si", "Si", "Ni", "Hf", "Hf", "Ni", "Hf", "Hf", "Ni", "Hf", "Hf", "Ni", "Hf", "Hf", "Ni", "Hf", "Hf", "Ni", "Hf", "Hf", "Ni", "Hf", "Hf", "Ni", "Hf", "Hf", "Ni"], "cartesian_positions_angstrom": [[-5.514, -0.856, -12.364], [-4.429, -3.783, -12.309], [-6.627, -7.971, -11.887], [-1.219, -3.3, -11.473], [-2.733, -6.32, -11.037], [-3.448, -1.759, -10.836], [-5.871, -5.833, -10.573], [-1.54, -0.091, -10.315], [-3.002, -3.978, -9.875], [-7.758, -8.649, -9.377], [-5.122, -2.949, -9.051], [-3.011, -1.046, -8.645], [-6.322, -1.068, -8.54], [-1.655, -2.293, -8.5], [-7.609, -6.198, -8.451], [-3.034, -5.294, -8.425], [-5.983, -5.264, -8.423], [-4.465, -6.477, -8.42], [-7.684, -7.625, -7.071], [-3.042, -0.027, -7.006], [-0.047, -0.046, -6.964], [-4.604, -7.616, -6.923], [-1.538, -3.264, -6.874], [-3.102, -4.293, -6.874], [-4.635, -3.273, -6.856], [-6.131, -4.337, -6.818], [-7.705, -6.556, -5.412], [-6.145, -1.07, -5.391], [-4.616, -6.538, -5.377], [-3.076, -1.066, -5.417], [-4.613, -2.166, -5.408], [-6.173, -5.482, -5.359], [-1.533, -2.155, -5.381], [-3.073, -5.462, -5.385], [-6.157, -4.354, -3.848], [-7.696, -7.619, -3.848], [-3.079, -4.354, -3.848], [-4.618, -7.619, -3.848], [-3.079, 0.0, -3.848], [-4.618, -3.265, -3.848], [0.0, 0.0, -3.848], [-1.539, -3.265, -3.848], [-4.618, -2.177, -2.309], [-6.157, -5.442, -2.309], [-1.539, -2.177, -2.309], [-3.079, -5.442, -2.309], [-4.618, -6.531, -2.309], [-3.079, -1.088, -2.309], [-7.696, -6.531, -2.309], [-6.157, -1.088, -2.309], [-3.079, 0.0, -0.77], [-4.618, -3.265, -0.77], [0.0, 0.0, -0.77], [-1.539, -3.265, -0.77], [-3.079, -4.354, -0.77], [-4.618, -7.619, -0.77], [-6.157, -4.354, -0.77], [-7.696, -7.619, -0.77], [-4.618, -6.531, 0.77], [-3.079, -1.088, 0.77], [-7.696, -6.531, 0.77], [-6.157, -1.088, 0.77], [-1.539, -2.177, 0.77], [-3.079, -5.442, 0.77], [-4.618, -2.177, 0.77], [-6.157, -5.442, 0.77], [-3.079, -4.354, 2.309], [-4.618, -7.619, 2.309], [-6.157, -4.354, 2.309], [-7.696, -7.619, 2.309], [0.0, 0.0, 2.309], [-1.539, -3.265, 2.309], [-3.079, 0.0, 2.309], [-4.618, -3.265, 2.309], [-1.539, -2.177, 3.848], [-3.079, -5.442, 3.848], [-4.618, -2.177, 3.848], [-6.157, -5.442, 3.848], [-7.696, -6.531, 3.848], [-6.157, -1.088, 3.848], [-4.618, -6.531, 3.848], [-3.079, -1.088, 3.848], [0.006, 0.001, 5.398], [-1.536, -3.259, 5.404], [-3.071, 0.003, 5.376], [-4.617, -3.272, 5.367], [-6.157, -4.35, 5.384], [-7.687, -7.613, 5.41], [-3.072, -4.356, 5.401], [-4.613, -7.624, 5.372], [-4.604, -2.174, 6.876], [-4.618, -6.543, 6.896], [-3.075, -1.096, 6.896], [-7.682, -6.507, 6.961], [-6.128, -5.431, 6.932], [-3.076, -5.465, 6.948], [-6.146, -1.089, 6.954], [-1.531, -2.193, 6.981], [-4.529, -3.233, 8.395], [-3.164, -0.032, 8.43], [-4.663, -7.675, 8.423], [-6.096, -4.3, 8.449], [-7.703, -7.567, 8.517], [-3.064, -8.689, 8.489], [-1.502, -3.289, 8.485], [-3.056, -4.4, 8.53], [-3.98, -2.087, 9.778], [-4.659, -6.517, 9.868], [-6.11, -5.276, 10.064], [-7.667, -6.79, 10.333], [-5.825, -0.846, 10.71], [-3.113, -5.26, 10.72], [-1.377, -3.501, 10.741], [-2.555, -0.326, 11.272], [-3.637, -7.497, 11.705], [-5.803, -5.826, 12.182], [-4.604, -2.846, 12.28], [-0.662, -1.301, 12.662], [-7.789, -8.233, 13.157], [-2.674, -5.278, 13.285], [-6.77, -3.654, 13.569], [-2.645, -1.967, 14.242], [-4.699, -7.844, 14.229], [-6.755, -6.124, 14.642], [-4.744, -4.426, 15.168], [-5.752, -1.58, 15.192], [-6.794, -8.575, 15.718], [-2.637, -6.928, 16.186], [-1.628, -4.04, 16.208], [-3.671, -2.354, 16.726], [-1.671, -0.701, 17.2], [-5.752, -6.48, 17.133], [-3.657, -4.868, 17.677], [-5.706, -3.183, 18.19], [-4.736, -0.247, 18.237], [-3.844, -7.365, 18.626]]}}], "notes_on_the_results": {"notes": ["the search could add or remove atoms at the chemical potentials given, as if from a reservoir, and the interface energy includes what that gained; had the two crystals been their only source, with pure elements left over, the same cells would give 1.50 J/m², or less if those elements reacted in turn"]}, "run_times": ["structure search with the learned potential PET-MAD, 3 runs (80 to 149 atoms): 422 to 431 s each on 16 vCPUs (AMD EPYC, Intel Xeon).", "r²SCAN relaxation in our DFT code, 3 runs (80 to 149 atoms): 139 to 337 s each on 16 vCPUs (Intel Xeon).", "r²SCAN single point in our DFT code (80 atoms): 650 s on 16 vCPUs (Intel Xeon).", "r²SCAN single point in our DFT code, 2 runs (136 to 149 atoms): 309 to 316 s each on 16 vCPUs (Intel Xeon)."]}